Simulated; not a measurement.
{"formula": "Tl2SnCl5F", "space_group": "I4mm", "property": "refractive index and optical absorption", "method": {"name": "r²SCAN+rVV10 by independent particles, moved to HSE06's gap, without excitons, local fields, phonons or spin–orbit coupling", "program": "dft", "known_error": "In our tests on 54 crystals with direct gaps over 1.2 eV, it missed the refractive index measured below the gap by 3% on average, while Abbe numbers were about a quarter too high, and absorption near the edge was often only half the measured."}, "notes": ["If p, d or f levels of Tl form a band edge, spin–orbit coupling mixes them, which can brighten a weak or forbidden transition, though not one that parity forbids.", "The onsets share the error of HSE06's gap. In our tests on 150 semiconductors to which it gave 1 to 4 eV, HSE06 missed the measured gap by 0.3 eV on average, and was up to about 1 eV too narrow in ionic ones.", "In our tests on five halides of Tl or Pb, HSE06's gap with the coupling was 0.4 to 1.0 eV narrower than the measured one.", "The remaining notes are on the crystal's structure and ground state.", "Without spin–orbit coupling, the gap in r²SCAN+rVV10 of a halide of Tl or Pb is typically about 10% too narrow."], "structure": {"cell": {"a": 6.979, "c": 9.506}, "sites": [["Tl", "4b", 0, 0.5, 0], ["Sn", "2a", 0, 0, 0.2469], ["Cl", "2a", 0, 0, 0.5015], ["Cl", "8c", 0.2473, 0.2473, 0.2472], ["F", "2a", 0, 0, 0.04]], "relaxed_in": "r²SCAN+rVV10", "starting_structure": "a calculated one from the Alexandria database"}, "values": {"refractive_index_at_long_wavelengths": 1.92, "electronic_permittivity": 3.69, "refractive_index_at_589_nm": 1.97, "birefringence_at_long_wavelengths": 0.001, "birefringence_at_589_nm": 0.0, "abbe_number": 30, "onset_of_direct_absorption_at_1_per_μm_eV": 4.68, "onset_above_band_gap_eV": 0.97, "onset_of_direct_absorption_at_10_per_μm_eV": 5.33, "direct_absorption_at_589_nm_per_μm": 0, "efficiency_of_an_ideal_solar_cell_0.5_μm_thick_by_direct_absorption_percent": 0.0}, "ground_state": {"method": "r²SCAN+rVV10", "program": "dft", "energy_above_hull_meV_per_atom": 20, "magnetic_order": "none"}, "notes_on_the_results": {"notes": ["Every transition is moved up by 0.86 eV, which makes the least direct gap 4.19 eV, as in HSE06. The band gap in HSE06 is 3.70 eV, and without phonons nothing is absorbed between the two.", "The transition across r²SCAN+rVV10's least direct gap, at Γ, is forbidden or nearly so: its Kane energy 2|p|²/m is under 0.01 eV. The first transition at that point whose mean Kane energy is 1 eV or more lies 0.48 eV higher.", "Direct absorption that is under 1 per μm, but can still matter in a thick piece, begins at the least direct gap of 4.19 eV.", "The polarisations' onsets lie close together: their spread, from where one reaches 1 per μm to where all do, is 0.02 eV.", "Up to 11 eV, the mean ε₂, smoothed by 0.1 eV, has peaks of 6.7 at 7.3 eV, 5.7 at 8.3 eV and 3.9 at 9.6 eV."]}, "run_times": {"this_property": ["HSE06 single point with band energies (9 atoms, 3×3×3 k-mesh, bands at 4 k-points): 31 s on 16 vCPUs (Intel Xeon).", "r²SCAN+rVV10 single point with independent-particle optics (9 atoms, 75 k-points, 84 bands, k·p interpolation between the k-points): 51 s on 4 vCPUs (Intel Xeon).", "r²SCAN+rVV10 single point with independent-particle optics (9 atoms, 75 k-points, 1 k-point for the optics, 19 empty bands): 25 s on 4 vCPUs (Intel Xeon).", "Together these used 13 vCPU-minutes."]}}